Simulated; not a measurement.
{"formula": "CsSrHF2", "space_group": "P4/mmm", "property": "band gap", "method": {"name": "HSE06, without phonons or spin–orbit coupling, but for the values that name the coupling", "program": "dft"}, "structure": {"cell": {"a": 4.772, "c": 4.808}, "sites": [["Cs", "1a", 0, 0, 0], ["Sr", "1d", 0.5, 0.5, 0.5], ["H", "1c", 0.5, 0.5, 0], ["F", "2e", 0, 0.5, 0.5]], "relaxed_in": "r²SCAN", "starting_structure": "a calculated one from the Alexandria database"}, "values": {"band_gap_eV": 5.03, "gap_type": "indirect", "valence_top_at": "R", "conduction_bottom_at": "X", "least_direct_gap_eV": 5.23, "least_direct_gap_at": "R", "band_gap_with_spin_orbit_eV": 5.03}, "ground_state": {"method": "r²SCAN", "program": "dft", "energy_above_hull_meV_per_atom": 40, "band_gap_eV": 4.42, "magnetic_order": "none"}, "notes_on_the_results": {"notes": ["Spin–orbit coupling doesn't change the gap in r²SCAN on this structure, and so is taken not to change HSE06's."], "on_the_method": {"known_error": "In our tests on ten ionic halides to which it gave 4 to 6 eV, HSE06 was 1.1 to 2.6 eV narrower than the measured band gap."}}, "run_times": {"this_property": ["HSE06 single point with band energies (5 atoms, 54 k-points, bands at 3 k-points): 7 s on 16 vCPUs (Intel Xeon).", "r²SCAN+SOC single point with band energies (5 atoms, 5×5×5 k-mesh, with a search for the band edges over many further k-points): 5 s on 16 vCPUs (Intel Xeon).", "Together these used 3.2 vCPU-minutes.", "Of these, the runs added for a study of the band edges with spin–orbit coupling (methods run: r²SCAN+SOC) used 80 vCPU-seconds.", "A calculation may also rest on runs that weren't added for it."]}}